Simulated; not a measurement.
{"formula": "LaMg6Sn2", "space_group": "P4/mmm", "property": "electric field gradients and quadrupole couplings", "method": {"name": "r²SCAN", "program": "dft", "known_error": "In our tests on 74 crystals, 83 quadrupole couplings of various elements lay typically 10% from the measured ones, and within 25% four times in five, though small ones can be far off."}, "notes": ["The gradients are for atoms at rest. Vzz is the tensor's principal value of largest size. A coupling is the size of eQVzz/h, for the isotope's tabulated quadrupole moment Q (Stone, IAEA, INDC(NDS)-0833, 2021). A site's number counts its element's sites in the structure's order.", "Spin–orbit coupling is left out, which can move the gradients at and beside Sn. In our tests it moved some heavy elements' by next to nothing, and Bi's in Bi₂Se₃ by over half."], "caution": "Some of these results are doubtful; see the notes after them.", "values": {"sites": {"La": {"Vzz_1e21_V_per_m2": 4.24, "asymmetry": 0.0, "Vzz_axis": "along c", "isotope": "139La", "quadrupole_coupling_size_MHz": 21.1, "highest_NQR_line_MHz": 4.53}, "Mg1": {"Vzz_1e21_V_per_m2": -0.33, "asymmetry": 0.0, "isotope": "25Mg", "quadrupole_coupling_size_MHz": 1.58, "highest_NQR_line_MHz": 0.475}, "Mg2": {"Vzz_1e21_V_per_m2": -0.2, "asymmetry": 0.0, "isotope": "25Mg", "quadrupole_coupling_size_MHz": 0.967, "highest_NQR_line_MHz": 0.29}, "Mg3": {"Vzz_1e21_V_per_m2": 0.56, "asymmetry": 0.61, "isotope": "25Mg", "quadrupole_coupling_size_MHz": 2.7, "highest_NQR_line_MHz": 0.761}, "Sn": {"Vzz_1e21_V_per_m2": 15.1, "asymmetry": 0.0}}}, "structure": {"cell": {"a": 4.528, "c": 10.937}, "sites": [["La", "1a", 0, 0, 0], ["Mg", "1b", 0, 0, 0.5], ["Mg", "1d", 0.5, 0.5, 0.5], ["Mg", "4i", 0, 0.5, 0.2957], ["Sn", "2h", 0.5, 0.5, 0.1308]], "relaxed_in": "r²SCAN", "starting_structure": "a calculated one from the Alexandria database"}, "ground_state": {"method": "r²SCAN", "program": "dft", "energy_above_hull_meV_per_atom": 48, "magnetic_order": "none"}, "notes_on_the_results": {"notes": ["At Mg1, Mg2, Mg3 and Sn, a coarser mesh of k-points may change the gradient by up to a quarter, or by 0.04 × 10²¹ V/m² where it is small."]}, "run_times": {"this_property": ["r²SCAN single point with electric field gradients (9 atoms, 1,690 k-points): 14 s on 16 vCPUs (AMD EPYC).", "r²SCAN single point with electric field gradients (9 atoms, 784 k-points): 22 s on 4 vCPUs (AMD EPYC).", "Together these used 5.2 vCPU-minutes."]}}